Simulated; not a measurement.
{"formula": "Cs2C2", "space_group": "P-62m", "property": "orbital make-up of the electronic states", "method": {"name": "r²SCAN, with Löwdin's projections of the states", "program": "our DFT code", "known_error": "In our tests on 61 crystals, our DFT code and VASP agreed within 0.05 eV on a centre and 1 point on a share nine times in ten, but another choice of orbitals often changes a share by 10 to 60% of itself, and typically moves a centre by 0.1 eV, or by 0.3 for an early metal's d and 0.7 for a metal's p."}, "notes": ["Our DFT code projects the states on free atoms' orbitals, made orthogonal by Löwdin's method, and our own script averages over energy, so counts and shares are approximate.", "A shell's centre is the mean energy of the middle 80% of its filled states, over all its element's atoms, and its marks are the means around their 10% and 90% points. Its count includes its share of the bonds, so a formally empty shell has one too.", "Energies are from the valence-band top, and states are counted down to −17 eV. A shell may have gaps between its marks, so its centre is a mean and needn't be a level. Weight in a distant band can pull a mark far out, and the centre too.", "The shares of the highest filled and the lowest empty state are means over any states that are degenerate with them. Those within 0.3 eV can differ, since a flatter band nearby can outweigh that state.", "The empty d shell of Cs isn't projected on, so the other atoms' shares take in part of that weight.", "These states are calculated without spin–orbit coupling, which would split Cs 5p.", "The remaining notes are on the crystal's structure and ground state.", "The gap in r²SCAN is typically 20 to 30% too narrow, by our tests."], "caution": "Some of these results are doubtful; see the notes after them.", "structure": {"cell": {"a": 8.611, "c": 5.965}, "sites": [["Cs", "3f", 0.2667, 0, 0], ["Cs", "3g", 0.5987, 0, 0.5], ["C", "2e", 0, 0, 0.3944], ["C", "4h", "1/3", "2/3", 0.1057]], "relaxed_in": "r²SCAN", "starting_structure": "a calculated one from the Open Quantum Materials Database"}, "values": {"filled_shells": {"Cs 5p": {"electrons_per_atom": 5.9, "centre_eV": -8.39, "lower_mark_eV": -8.9, "upper_mark_eV": -7.9}, "C 2p": {"electrons_per_atom": 3.3, "centre_eV": -1.25, "lower_mark_eV": -6.8, "upper_mark_eV": -0.3}}, "shares_within_0.3_eV_of_the_valence_band_top_percent": {"C 2p": 67, "the rest": 33}, "shares_within_0.3_eV_of_the_conduction_band_bottom_percent": {"C 2p": 19, "the rest": 81}, "shares_of_the_highest_filled_state_percent": {"C 2p": 67, "the rest": 33}, "shares_of_the_lowest_empty_state_percent": {"C 2p": 2, "the rest": 98}}, "ground_state": {"method": "r²SCAN", "program": "our DFT code", "energy_above_hull_meV_per_atom": 237, "magnetic_order": "none"}, "notes_on_the_results": {"notes": ["The highest energy at which Cs 5p holds most of the states is −7.68 eV, and the next band begins 4.45 eV above that.", "The rest of the states lies in shells that aren't named, such as most elements' outer s, or in no orbital, as between the atoms. At the conduction-band bottom it is so large that the named shells are a poor description. Most metals' empty p shells aren't projected on, so their neighbours' counts and shares take in part of that weight.", "The remaining notes are on the crystal's structure and ground state.", "Another structure of this formula, one from the Materials Project in space group Pnma, lies 9 meV per atom below the crystal."]}, "run_times": {"this_property": ["Our DFT code, r²SCAN single point with density of states (12 atoms, 80 k-points, 640-point k-mesh for the density of states): 21 s on 16 vCPUs (AMD EPYC)."]}}